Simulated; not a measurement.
{"formula": "Ba2SiO4", "space_group": "P2_1/m", "property": "effective masses", "method": {"name": "r²SCAN without spin–orbit coupling or phonons, as the bare bands' conductivity masses, averaged over each edge's carriers at 300 K", "program": "The DFT code and BoltzTraP2 26.3.1", "known_error": "We have no test on bands as narrow as its holes', whose masses depend strongly on the functional, and whose real carriers often hop as small polarons, while in our tests the electrons' masses of 12 semiconductors were 8% off HSE06's."}, "notes": ["A carrier's mass is the harmonic mean over directions.", "The distance to the next band is the least at one k-point, among the states within 0.1 eV of the edge.", "Values are capped at 50 mₑ. A heavier mass is only rough, and the interpolation's noise can make it far too light.", "Coordinates of k are in the reciprocal axes of the conventional cell.", "The remaining notes are on the crystal's structure and ground state.", "The gap in r²SCAN is typically 20 to 30% too narrow, by our tests."], "caution": "The crystal's structure or ground state is in some doubt; see the notes after the results.", "values": {"electron_mass_mₑ": 0.49, "electron_masses_by_direction_mₑ": {"at 15° from [101]": 0.44, "along b": 0.46, "at 2° from [10−1]": 0.59}, "electron_density_of_states_mass_mₑ": 0.48, "effective_density_of_conduction_states_at_300_K_per_cm3": 8.4e+18, "conduction_bottom_at": "Γ", "distance_to_the_next_conduction_band_eV": 0.36, "hole_mass_mₑ": 9.8, "hole_masses_by_direction_mₑ": {"at 2° from [101]": 5.8, "along b": 8.3, "at 19° from [10−1]": "over 50"}, "hole_density_of_states_mass_mₑ": 16, "effective_density_of_valence_states_at_300_K_per_cm3": 1.7e+21, "valence_top_at": "zone-boundary point k = (0.5, 0, −0.5)", "distance_to_the_next_valence_band_eV": 0.0}, "structure": {"cell": {"a": 5.804, "b": 5.738, "c": 7.736, "beta": 105.3}, "sites": [["Ba", "2e", 0.2107, 0.25, 0.0234], ["Ba", "2e", 0.2763, 0.25, 0.5464], ["Si", "2e", 0.7784, 0.25, 0.2194], ["O", "2e", 0.5723, 0.25, 0.3294], ["O", "2e", 0.6633, 0.25, 1.002], ["O", "4f", 0.0479, 0.522, 0.7272]], "relaxed_in": "r²SCAN", "starting_structure": "a calculated one from the Open Quantum Materials Database"}, "ground_state": {"method": "r²SCAN", "program": "dft", "energy_above_hull_meV_per_atom": 74, "magnetic_order": "none"}, "notes_on_the_results": {"notes": ["Holes, whose edge lies at the zone-boundary point k = (0.5, 0, −0.5): 5.80 mₑ at 2° from [101], 8.30 along b and 69 at 19° from [10−1], with a harmonic mean of 9.76. Their density-of-states mass, with all bands and valleys, is 16.3 mₑ. At the edge's own wavevector, the next band lies 0.20 eV lower. Among the states within 0.1 eV of the edge, that vertical distance falls to zero.", "The remaining notes are on the crystal's structure and ground state.", "The crystal lies 74 meV per atom above another structure of this formula, one from the Materials Project in space group Pnma."]}, "run_times": {"this_property": ["r²SCAN single point with band energies, 6 runs (14 atoms, 36 k-points): from 7 s (bands at 63 k-points) to 20 s (bands at 297 k-points) on 16 vCPUs (AMD EPYC), summing to 78 s.", "r²SCAN single point with band energies (14 atoms, 36 k-points, bands at 1 k-point): 9 s on 4 vCPUs (AMD EPYC).", "BoltzTraP2, band interpolation and Boltzmann transport (14 atoms, 8 bands, 667 irreducible k-points): 25 s on 4 vCPUs (Intel Xeon).", "Together these used 23 vCPU-minutes."]}}